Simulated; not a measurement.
{"formula": "Co3Sb4O6F6", "space_group": "R3", "property": "band gap", "method": {"name": "HSE06, without phonons or spin–orbit coupling, but for the values that name the coupling", "program": "dft", "known_error": "In our tests on 44 magnetic insulators of 3d metals, HSE06 missed the measured gap, mostly an edge of absorption, by 0.7 eV on average, and was usually too wide."}, "notes": ["Whether the gap is direct is judged in the zone of the magnetic cell, which is twice as large as the crystal's primitive cell and folds its bands.", "Excitations within a partly filled d shell can absorb light far below this gap.", "That is with the moments along c, and is only an estimate, since a magnet's band edges may be other states in the two methods.", "The remaining notes are on the crystal's structure and ground state.", "r²SCAN+U can choose the wrong magnetic order, or give one to a crystal that really has none.", "With a U, an order of the d orbitals can distort a crystal far more than it really does."], "structure": {"cell": {"a": 11.526, "c": 7.124}, "sites": [["Co", "9b", 0.0004, 0.5031, 0], ["Sb", "3a", 0, 0, 0.3226], ["Sb", "9b", 0.0954, 0.2143, 0.8966], ["O", "9b", 0.0667, 0.1656, 0.1687], ["O", "9b", 0.1666, 0.0928, 0.8365], ["F", "9b", 0.0161, 0.2551, 0.5331], ["F", "9b", 0.0935, 0.6853, 0.1307]], "relaxed_in": "r²SCAN+U (U = 2.3 eV on Co)", "starting_structure": "a measured one from the Crystallography Open Database"}, "values": {"band_gap_eV": 3.67, "gap_type": "direct", "least_direct_gap_eV": 3.67, "band_gap_with_spin_orbit_eV": 3.63, "sizes_of_the_largest_moments_within_atomic_spheres_μB": {"Co": 2.64}}, "ground_state": {"method": "r²SCAN+U", "program": "dft", "energy_above_hull_meV_per_atom": 0, "band_gap_eV": 2.95, "band_gap_with_spin_orbit_eV": 2.91, "magnetic_order": "antiferromagnetic"}, "notes_on_the_results": {"notes": ["The gap with spin–orbit coupling is HSE06's, less the 0.04 eV that the coupling takes from the gap in r²SCAN+U on this structure.", "The remaining notes are on the crystal's structure and ground state.", "The crystal's relaxation began in space group I-43m with 19 atoms in the primitive cell, and didn't keep that symmetry."]}, "run_times": {"this_property": ["HSE06 single point (38 atoms, 3×3×3 k-mesh, spin-polarised): 33 min on 16 vCPUs (AMD EPYC)."]}}